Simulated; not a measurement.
{"formula": "Y6FeGe2", "space_group": "P-62m", "property": "relaxed structure and formation energy", "method": {"name": "r²SCAN", "program": "dft", "known_error": "On magnetic metals in our tests, it missed measured formation enthalpies by 0.08 eV per atom and volumes by 2% on average. Its competing phases and elements may have used any of our builds. Put on one zero, their energies agreed within 0.13 meV per atom in nine of ten, but about one magnetic run in fifty ended in another state."}, "notes": ["A learned potential took the relaxation's first steps, and DFT finished it. No distortion of lower symmetry was looked for, except any that an order of spins or orbitals brings, so the crystal may be unstable against one.", "The hull is built from a list of measured and predicted phases of these elements, in the same method. Most of those were relaxed by a learned potential and then loosely by DFT, which in a few left the potential's cell as it was.", "In our tests the cohesive energies of 22 transition metals missed by 0.4 eV per atom on average, and a compound carries its elements' errors in proportion.", "The states at the Fermi level are averaged over about 0.1 eV.", "A label such as Y1 counts that element's sites, in the structure's order.", "The formation energy is relative to hcp Y (ferromagnetic in r²SCAN, unlike the real metal; the moments lower that metal by about 40 meV per Y atom), ferromagnetic bcc Fe and diamond Ge.", "Our list of phases has no other structure of this formula, so none was compared.", "r²SCAN puts the magnetic metals Cr, Fe and Co too low in energy beside many of their compounds, so one that has been made can seem unstable, most of all where that element is among its competing phases. In our tests, the formation energies of CoSb, Co₂P, Zr₂Co, HfCo₂, FeGe, FeSi and Cr₃Si lay about 0.1 to 0.2 eV per atom above measured ones, but those of Pt's alloys with Cr or Fe (CrPt₃, FePt, FePt₃ and Fe₃Pt) lay about as far below.", "r²SCAN can give a metal moments that are too large, or that the real one lacks, and can choose the wrong order."], "structure": {"cell": {"a": 7.867, "c": 4.309}, "sites": [["Y", "3f", 0.4124, 0, 0], ["Y", "3g", 0.7515, 0, 0.5], ["Fe", "1a", 0, 0, 0], ["Ge", "2d", "1/3", "2/3", 0.5]], "relaxed_in": "r²SCAN", "before_relaxation": {"source": "a calculated one from the Alexandria database", "space_group": "P-62m", "cell": {"a": 7.814, "c": 4.311}, "sites": [["Y", "3f", 0.4103, 0, 0], ["Y", "3g", 0.7532, 0, 0.5], ["Fe", "1a", 0, 0, 0], ["Ge", "2d", "1/3", "2/3", 0.5]]}}, "values": {"formation_energy_eV_per_atom": -0.487, "energy_above_hull_meV_per_atom": 65, "cohesive_energy_eV_per_atom": 4.61, "band_gap_eV": 0.0, "states_at_fermi_level_per_eV_per_atom": 0.48, "unenhanced_sommerfeld_coefficient_mJ_per_K2_per_mol_of_atoms": 1.13, "density_g_per_cm3": 5.28, "volume_Å3_per_atom": 25.66, "magnetic_order": "ferrimagnetic", "kind_of_order_is_decided_in_this_method": true, "net_moment_μB_per_formula_unit": 0.97, "dimensions_of_bonding": 3, "is_polar": false, "nearest_neighbours_Å": {"Y–Fe": 2.91, "Y–Ge": 3.01}, "neighbours": {"Y1": "4 Ge at 3.21 Å, 1 Fe at 3.24 Å and 6 Y (2 at 3.43 and 4 at 3.56 Å)", "Y2": "2 Fe at 2.91 Å, 2 Ge at 3.01 Å and 8 Y (2 at 3.39, 2 at 3.43 and 4 at 3.56 Å)", "Fe": "9 Y (6 at 2.91 and 3 at 3.24 Å) [tricapped trigonal prism]", "Ge": "9 Y (3 at 3.01 and 6 at 3.21 Å) [tricapped trigonal prism]"}, "lowest_mixture_of_other_formulas": [{"formula": "Y5Ge3", "space_group": "P6_3/mcm", "share_of_atoms": 0.593, "formation_energy_eV_per_atom": -0.927, "structure_is_from": "the Materials Project"}, {"formula": "Y", "share_of_atoms": 0.267}, {"formula": "Y6Fe23", "space_group": "Fm-3m", "share_of_atoms": 0.14, "formation_energy_eV_per_atom": -0.017, "structure_is_from": "the Materials Project"}], "energy_above_that_mixture_meV_per_atom": 65}, "run_times": {"relaxation_and_ground_state": ["The learned potential PET-OMat, first guess at the structure, which DFT may not use (9 atoms): 10 s on 4 vCPUs (AMD EPYC).", "r²SCAN single point, 7 runs (9 atoms): from 12 s (225 k-points, light settings) to 39 s (432 k-points, spin-polarised, light settings) on 4 vCPUs (AMD EPYC), summing to 3.1 min.", "r²SCAN single point, 8 runs (spin-polarised): from 22 s (18 atoms, 5×5×5 k-mesh, light settings) to 2.7 min (36 atoms, 144 k-points) on 16 vCPUs (AMD EPYC), summing to 7.1 min.", "r²SCAN relaxation, 4 runs (spin-polarised, 5 steps): from 19 s (9 atoms, 225 k-points) to 98 s (36 atoms, 42 k-points) on 16 vCPUs (AMD EPYC), summing to 3.7 min.", "r²SCAN single point with band energies (9 atoms, 576 k-points, bands at 116 k-points, spin-polarised): 34 s on 16 vCPUs (AMD EPYC).", "Together these used 3.3 vCPU-hours."]}}